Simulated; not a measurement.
{"formula": "LaTeF", "space_group": "P4/nmm", "property": "relaxed structure and formation energy", "method": {"name": "r²SCAN", "program": "dft", "known_error": "On oxides and halides in our tests, it missed measured formation enthalpies by 0.07 eV per atom and volumes by 1% on average. Its competing phases and elements may have used any of our builds. Put on one zero, their energies agreed within 0.13 meV per atom in nine of ten, but about one magnetic run in fifty ended in another state."}, "notes": ["A learned potential took the relaxation's first steps, and DFT finished it. No distortion of lower symmetry was looked for, except any that an order of spins or orbitals brings, so the crystal may be unstable against one.", "The values with spin–orbit coupling rest on a further run, with no atom moved. All the others leave it out.", "The hull is built from a list of measured and predicted phases of these elements, in the same method. Most of those were relaxed by a learned potential and then loosely by DFT, which in a few left the potential's cell as it was.", "The formation energy is relative to double hcp La, trigonal Te and F₂ molecules.", "With spin–orbit coupling a gap in r²SCAN is usually too narrow, so it needn't be nearer the real one than the gap without."], "values": {"formation_energy_eV_per_atom": -3.021, "energy_above_hull_meV_per_atom": 49, "cohesive_energy_eV_per_atom": 5.38, "band_gap_eV": 1.08, "gap_is_direct": true, "least_direct_gap_eV": 1.08, "density_g_per_cm3": 6.66, "volume_Å3_per_atom": 23.71, "magnetic_order": "none", "formation_energy_with_spin_orbit_eV_per_atom": -3.017, "band_gap_with_spin_orbit_eV": 0.82, "least_direct_gap_with_spin_orbit_eV": 0.82, "dimensions_of_bonding": 3, "is_polar": false, "nearest_neighbours_Å": {"La–F": 2.63, "La–Te": 3.28}, "neighbours": {"La": "4 F at 2.63 Å and 5 Te (4 at 3.28 and 1 at 3.44 Å) [1 more Te at 4.16 Å]", "Te": "5 La (4 at 3.28 and 1 at 3.44 Å)", "F": "4 La at 2.63 Å"}, "lowest_mixture_of_other_formulas": [{"formula": "La2TeF4", "space_group": "R-3m", "share_of_atoms": 0.583, "formation_energy_eV_per_atom": -3.904, "structure_is_from": "Alexandria"}, {"formula": "La2Te3", "space_group": "Pnma", "share_of_atoms": 0.417, "formation_energy_eV_per_atom": -1.886, "structure_is_by_analogy": true}], "energy_above_that_mixture_meV_per_atom": 42}, "structure": {"origin_choice": 2, "cell": {"a": 4.328, "c": 7.596}, "sites": [["La", "2c", 0.25, 0.25, 0.1965], ["Te", "2c", 0.25, 0.25, 0.6488], ["F", "2a", 0.75, 0.25, 0]], "relaxed_in": "r²SCAN", "before_relaxation": {"source": "a guess, made by putting other elements into another crystal's structure, and relaxing or resizing it with learned potentials", "space_group": "P4/nmm", "origin_choice": 2, "cell": {"a": 4.34, "c": 7.554}, "sites": [["La", "2c", 0.25, 0.25, 0.1994], ["Te", "2c", 0.25, 0.25, 0.6488], ["F", "2a", 0.75, 0.25, 0]]}}, "notes_on_the_results": {"notes": ["Through its 5 Te and 4 F, La shares faces with 4 La, edges with 8 La, and corners with 4 La.", "The crystal lies 49 meV per atom above another structure of this formula, one from OQMD in space group P-6m2. That structure has a formation energy of −3.070 eV per atom and 24.4 Å³ per atom, and is listed with 3 atoms in its primitive cell. On its own mesh of k-points, that structure's gap is 1.1 eV in r²SCAN.", "The relaxed crystal is itself among the listed phases, one built by analogy with a form of LaSF.", "No moments survive from a start with parallel spins.", "The band gap is direct, at Γ.", "At its size, the gap in r²SCAN is typically 20 to 40% too narrow, by our tests, and can be under half the real one."]}, "run_times": {"relaxation_and_ground_state": ["The learned potential PET-MAD, first guess at the structure, which DFT may not use (6 atoms): 19 s on 4 vCPUs (Intel Xeon).", "r²SCAN single point, 3 runs (6 atoms): from 5 s (294 k-points) to 13 s (64 k-points, spin-polarised) on 4 vCPUs, summing to 25 s.", "r²SCAN relaxation (6 atoms, 64 k-points, 5 steps): 10 s on 4 vCPUs (Intel Xeon).", "r²SCAN single point with band energies, 4 runs (6 atoms, 64 k-points): from 8 s (bands at 12 k-points) to 9 s (bands at 63 k-points) on 4 vCPUs (Intel Xeon), summing to 33 s.", "r²SCAN+SOC single point with band energies (6 atoms, 75 k-points, bands at 8 k-points): 20 s on 4 vCPUs (Intel Xeon).", "r²SCAN+SOC single point with band energies (6 atoms, 75 k-points, with a search for the band edges over many further k-points): 6 s on 16 vCPUs (Intel Xeon).", "Together these used 8.7 vCPU-minutes."]}}